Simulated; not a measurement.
{"property": "adsorption energy", "adsorbate": "GeH4", "adsorbate_name": "germane", "adsorbate_formula": "H4Ge", "surface": "bare TiN(100)", "series": ["Adsorption of the hydrides of Ge, As, Se and Br on bare TiN(100), changing the element", "Adsorption of GeH4 on the metals, nitrides and oxides that meet in selective deposition, changing the surface"], "definition": "The energy of the slab with one adsorbate, less those of the relaxed clean slab and the free adsorbate, so that a negative one means binding. It has no zero-point, thermal or spin–orbit term.", "method": "Plane-wave PAW DFT, with a dipole correction and Gaussian smearing of 0.2 eV, extrapolated to none. r²SCAN+rVV10 relaxed the slabs at a cutoff of 570 eV with a shifted 2×2 mesh, and their energies are single points with a Γ-centred 3×3 mesh. rev-vdW-DF2 and vdW-DF2 each relaxed the lowest structure and its references again, with no search of its own (so a looser form may be lower in it) and with the slab scaled to its own lattice, at 510 eV (570 for vdW-DF2). The free adsorbate is in a box, at Γ with 0.01 eV of smearing. The DFT code's cutoffs are the middle of a smooth edge, and its single points have its search for lower electronic states. The slab's runs have no spin.", "slab": "The slab was cut from the bulk crystal, with 4 atomic layers. The lowest 2 are held at the bulk's places. Its cell has 52 Ti and 52 N, and one adsorbate on one side, which is 0.86 per nm².", "search": "The learned potential PET-MAD with D3 and another learned potential proposed poses from 208 starts and 48 further moves. DFT took a few steps in 10 trials, and went on to relax 3. The search was for the whole molecule, and didn't look for its reactions, whose products may lie much lower. Starts were put in contact, so a barrier may lie between the gas and a structure here.", "known_errors": "Against 5 measured energies of small molecules on RuO₂, IrO₂ and TiN, r²SCAN+rVV10 failed our check. It missed them by 0.47 eV on average (41% of their mean), mostly binding too strongly. The other methods' errors in the energies were 31% in rev-vdW-DF2, 17% in vdW-DF2 and 36% in RPBE. None of those adsorbates had Ge. Against the RPA on its own structures, on Cu, Ru, Mo and TiN, r²SCAN+rVV10 bound molecules more strongly by 0.42 eV on average (44%, in 38 cases), and atoms and radicals by 0.45 eV (12%, in 17). rev-vdW-DF2 did so by 21% and 13%. In 70 random cases, two searches that were at least as thorough as this one differed by over 0.05 eV in five (by up to 1.2 eV, or about 50%), and in a sixth only one of them found a minimum with the molecule whole. So a lower structure is missed in a few per cent or more. In 25 cases, 1.3 to 2 times the area moved the energy by 0.02 eV on average (1%), and 0.19 at most. On ten metallic faces two more held layers moved CO's and O's energies by 0.06 eV on average (2%), and by 0.13 at most. ", "doubts": ["Some of these results are doubtful; see the notes after them."], "adsorption_energy_eV": {"r²SCAN+rVV10": -0.45, "rev-vdW-DF2": -0.36, "vdW-DF2": -0.3}, "agreement": "The 3 functionals agree on the sign. They span 0.15 eV, or 33% of r²SCAN+rVV10's value.", "in_r²SCAN+rVV10": {"geometry": {"about": "A bond here is a distance within 0.4 Å of the sum of two covalent radii, or 0.3 Å with H, and a partial one within about 0.7 Å.", "binding": "Its H is near enough to the surface's Ti for a long or partial bond.", "bonds_to_the_surface": {"adsorbate H (which had bonds to 1 Ge) to surface Ti (which had 5 N among its neighbours)": {"ang": [2.34], "bond_index_ICOBI": [0.05]}}, "height_of_its_lowest_Ge_over_the_outermost_N_and_Ti_ang": 2.98, "its_most_changed_bonds_free_and_adsorbed_ang": {"Ge–H": [[1.519, 1.536], [1.52, 1.536], [1.519, 1.529], [1.519, 1.519]]}, "largest_move_in_the_slab_but_for_H_ang": {"N": 0.02}, "shortest_distance_to_its_periodic_images_ang": 8.42}, "parts_of_the_energy_eV": {"straining_the_slab": 0.01, "straining_the_adsorbate": 0.01, "joining_the_two_in_those_shapes": -0.47}, "rVV10's_term_within_the_whole_eV": -0.22, "bader_charges_e": {"net_on_the_adsorbate's_atoms": -0.03, "at_its_closest_bonds_before_and_after": {"adsorbate H (which had bonds to 1 Ge)": [-0.33, -0.37], "surface Ti (which had 5 N among its neighbours)": [1.84, 1.83]}}, "dipole_of_the_free_adsorbate_debye": 0.0, "work_function_clean_and_covered_eV": [2.78, 2.63], "d_band_centre_of_the_clean_site_from_the_fermi_level_eV": {"Ti": 0.83}, "vibrations": {"about": "Harmonic and unscaled. The slab is fixed. Modes against the surface are rough, and those under 100 cm⁻¹ aren't listed.", "free_per_cm": [2177, 2176, 2176, 2163, 942, 941, 822, 820, 820], "adsorbed_per_cm": [2165, 2120, 2058, 2040, 949, 932, 826, 810, 776, 413, 254, 202], "change_of_zero_point_energy_on_adsorption_eV": 0.04}, "other_relaxed_structures": [{"binding": "Its Ge is bonded to 1 N of the surface; 2 of its H are each bonded to 1 Ti of the surface.", "closest_bonds": ["adsorbate Ge (which had bonds to 4 H) to surface N (which had bonds to 5 Ti), 1.90 Å", "adsorbate H (which had bonds to 1 Ge) to surface Ti (which had 5 N among its neighbours), 1.95 Å"], "energy_from_the_same_zero_eV": 0.05}], "structure": {"about": "In Å, from the slab's nearest atom, with z along the outward normal.", "cell_ang": [[10.77, 0.0, 0.0], [0.0, 10.77, 0.0], [0.0, 0.0, 23.0]], "adsorbate": ["Ge -1.49 0.45 3.04", "H -0.16 0.16 2.33", "H -1.15 0.96 4.44", "H -2.34 -0.81 3.12", "H -2.27 1.57 2.33"], "nearest_atoms_of_the_slab": ["Ti 0.00 0.00 0.00", "Ti -2.48 1.66 0.00", "N -0.41 2.08 0.12", "N -2.07 -0.42 0.12", "N -2.90 3.73 0.13", "N 2.08 0.41 0.13", "N 0.41 -2.08 0.13", "N -4.56 1.24 0.14", "Ti -4.15 -0.83 -0.02", "Ti -1.66 -2.49 -0.02", "Ti 1.66 2.49 -0.02", "Ti -0.83 4.14 -0.02"]}}, "as_the_other_functionals_relaxed_it": {"rev-vdW-DF2": {"lattice_longer_by_percent": 0.1, "distance_from_its_H_to_Ti_ang": 2.36}, "vdW-DF2": {"lattice_longer_by_percent": 2.5, "distance_from_its_H_to_Ti_ang": 2.59}}, "orbital_levels_from_the_vacuum_eV": {"about": "An empty level within 1.2 eV of the vacuum is left out.", "r²SCAN+rVV10": {"free_adsorbate": {"highest_filled": -8.66}}}, "notes_on_the_results": {"doubts": ["In r²SCAN+rVV10, the DFT code gave the warning density_in_vacuum for the slab with the adsorbate.", "In rev-vdW-DF2, the DFT code gave the warning density_in_vacuum for the slab with the adsorbate.", "In vdW-DF2, the DFT code gave the warning density_in_vacuum for the slab with the adsorbate."]}, "runs_below": "They are those on the slab with its adsorbate, and any that ran out of memory. The references' had like inputs, and are left out with their warnings. The first steps were stopped after six on purpose, which the DFT code can call a failure.", "run_times": ["relaxations with a learned potential, and not DFT (109 atoms): 11 s on one shared H100.", "search for poses with the learned potential PET-MAD-S 1.6.0 and D3 (109 atoms): 1,248 s on 16 vCPUs (AMD EPYC).", "r²SCAN+rVV10 first steps from several poses in the DFT code, 3 runs (109 atoms): 473 to 907 s each on 8 vCPUs (AMD EPYC).", "r²SCAN+rVV10 relaxation (109 atoms): 183 s on 8 vCPUs (AMD EPYC).", "r²SCAN+rVV10 forces at displaced structures, for vibrations, in the DFT code (109 atoms): 2,632 s on 8 vCPUs (AMD EPYC).", "run in the DFT code that needed more memory: 471 s on 8 vCPUs (AMD EPYC).", "r²SCAN+rVV10 single point (109 atoms): 301 s on 16 vCPUs (AMD EPYC).", "r²SCAN+rVV10 single point (109 atoms): 331 s on 8 vCPUs (AMD EPYC).", "rev-vdW-DF2 relaxation (109 atoms): 130 s on 8 vCPUs (Intel Xeon).", "rev-vdW-DF2 single point (109 atoms): 104 s on 8 vCPUs (AMD EPYC).", "vdW-DF2 relaxation (109 atoms): 445 s on 8 vCPUs (Intel Xeon).", "vdW-DF2 single point (109 atoms): 116 s on 8 vCPUs (AMD EPYC)."]}